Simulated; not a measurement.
{"formula": "NH4NaSO4·2H2O", "space_group": "P2_12_12_1", "property": "relaxed structure and formation energy", "method": {"name": "r²SCAN+rVV10", "program": "dft", "known_error": "On molecular and organic crystals with hydrogen in our tests, none with a Hubbard U, it put 14 formation energies 0.1 eV per atom below their measured enthalpies, and made volumes 5% too small, on average. Its competing phases and elements may have used any of our builds. Put on one zero, their energies agreed within 0.13 meV per atom in nine of ten, but about one magnetic run in fifty ended in another state."}, "notes": ["The hull is built from a list of measured and predicted phases of these elements, in the same method. Most of those were relaxed by a learned potential and then loosely by DFT, which in a few left the potential's cell as it was.", "The formation energy leaves out zero-point energy, which matters with so much hydrogen, and in our tests those of compounds rich in N–H bonds lay 0.06 to 0.19 eV per atom below their measured enthalpies.", "A label such as H1 counts that element's sites, in the structure's order.", "Our list of phases has no other structure of this formula, so none was compared.", "The gap in r²SCAN+rVV10 is typically 20 to 30% too narrow, by our tests."], "values": {"formation_energy_eV_per_atom": -1.195, "energy_above_hull_meV_per_atom": 1, "cohesive_energy_eV_per_atom": 3.83, "band_gap_eV": 5.71, "gap_is_direct": false, "least_direct_gap_eV": 5.74, "density_g_per_cm3": 1.83, "volume_Å3_per_atom": 9.22, "magnetic_order": "none", "dimensions_of_bonding": 1, "is_polar": false, "nearest_neighbours_Å": {"H–O": 0.97, "N–H": 1.03, "S–O": 1.47, "Na–O": 2.32}, "neighbours": {"Na": "6 O at 2.32 to 2.43 Å [NaO₆ octahedron, angles 80 to 111°]", "N": "4 H at 1.03 Å", "H1, H4, H7 and H8": "1 N at 1.03 Å, facing 1 O at 1.82 to 1.86 Å (N–H···O 160 to 177°)", "H2, H5 and H6": "1 O at 0.97 to 0.98 Å, facing 1 O at 1.76 to 1.82 Å (O–H···O 170 to 173°)", "H3": "1 O at 0.98 Å, facing 1 O at 1.71 Å (O–H···O 174°)", "S": "4 O (1 at 1.47, 1 at 1.48 and 2 at 1.49 Å)", "O1, O2 and O5": "1 S at 1.47 to 1.49 Å", "O3": "1 S at 1.48 Å and 2 Na at 2.37 and 2.43 Å", "O4 and O6": "2 H at 0.97 to 0.98 Å (104 to 105° apart) and 2 Na at 2.32 to 2.41 Å (Na–O–Na 82 to 83°)"}, "shortest_distances_of_other_pairs_Å": {"Na–Na": 3.13}, "lowest_mixture_of_other_formulas": [{"formula": "(NH4)2SO4", "space_group": "Pna2_1", "share_of_atoms": 0.441, "formation_energy_eV_per_atom": -0.92, "structure_is_from": "the Materials Project"}, {"formula": "H2O", "space_group": "R-3", "share_of_atoms": 0.353, "formation_energy_eV_per_atom": -1.067, "structure_is_from": "the Materials Project"}, {"formula": "Na2SO4", "space_group": "Fddd", "share_of_atoms": 0.206, "formation_energy_eV_per_atom": -2.009, "structure_is_from": "the Materials Project"}], "energy_above_that_mixture_meV_per_atom": 1}, "measured": ["The calculation began from the structure of COD 2101166 (Arzt and Glazer, Acta Crystallographica B, 1994, doi:10.1107/S0108768193014569).", "Measured: density 1.745 g/cm³ (lecontite, phase I, 298 K)."], "structure": {"cell": {"a": 6.193, "b": 8.011, "c": 12.637}, "sites": [["Na", "4a", 0.0813, 0.2315, 0.4873], ["N", "4a", 0.1361, 0.1451, 0.1568], ["H", "4a", 0.0011, 0.2203, 0.1582], ["H", "4a", 0.1268, 0.6001, 0.824], ["H", "4a", 0.1601, 0.4724, 0.9133], ["H", "4a", 0.1407, 0.0665, 0.2215], ["H", "4a", 0.2065, 0.7676, 0.1981], ["H", "4a", 0.2675, 0.5934, 0.1527], ["H", "4a", 0.1385, 0.0769, 0.0876], ["H", "4a", 0.2661, 0.2253, 0.1578], ["S", "4a", 0.1235, 0.1071, 0.884], ["O", "4a", 0.0731, 0.5828, 0.6828], ["O", "4a", 0.1087, 0.2668, 0.9403], ["O", "4a", 0.1406, 0.9677, 0.9607], ["O", "4a", 0.1718, 0.592, 0.8977], ["O", "4a", 0.1833, 0.8939, 0.3133], ["O", "4a", 0.1955, 0.6985, 0.1347]], "relaxed_in": "r²SCAN+rVV10", "before_relaxation": {"source": "a measured one from the Crystallography Open Database", "space_group": "P2_12_12_1", "cell": {"a": 6.253, "b": 8.228, "c": 12.856}, "sites": [["Na", "4a", 0.0888, 0.2348, 0.4848], ["N", "4a", 0.1304, 0.1729, 0.1447], ["H", "4a", 0.06, 0.26, 0.136], ["H", "4a", 0.108, 0.6, 0.858], ["H", "4a", 0.12, 0.486, 0.92], ["H", "4a", 0.15, 0.12, 0.189], ["H", "4a", 0.15, 0.771, 0.172], ["H", "4a", 0.211, 0.611, 0.16], ["H", "4a", 0.22, 0.171, 0.101], ["H", "4a", 0.25, 0.24, 0.171], ["S", "4a", 0.1271, 0.0841, 0.8717], ["O", "4a", 0.0732, 0.5652, 0.6882], ["O", "4a", 0.1326, 0.2453, 0.9195], ["O", "4a", 0.1399, 0.9598, 0.9532], ["O", "4a", 0.159, 0.5791, 0.904], ["O", "4a", 0.1884, 0.9326, 0.301], ["O", "4a", 0.1896, 0.7118, 0.1352]]}}, "notes_on_the_results": {"notes": ["DFT reaches this structure both by itself and after a learned potential has taken the relaxation's first steps. No distortion of lower symmetry was looked for, except any that an order of spins or orbitals brings, so the crystal may be unstable against one.", "Its volume ends 5% smaller than in the measured structure from which it began. The calculation leaves out thermal and zero-point expansion.", "Through its 6 O, Na shares faces with 2 Na, and corners with 2 S. Through its 4 O, S shares corners with 2 Na. That count leaves out N.", "The strongest bonds, judged by their lengths, form chains and separate NH₄ groups, and the shortest contact between those is H–O at 1.71 Å. That joins two of one kind of part, and not parts of different kinds. Between atoms other than H it is O–O at 2.69 Å.", "The formation energy is relative to bcc Na, N₂ molecules, H₂ molecules, orthorhombic S₈ and O₂ molecules.", "The relaxed crystal is itself among the listed phases, one from the Materials Project, and the Materials Project or the COD lists a sample in its space group.", "No moments survive from a start with parallel spins.", "The band gap is indirect, from a point near k = (0.28, 0, 0) to Γ. At their nearest, the two edges' k-points lie 0.28 Å⁻¹ apart. The least direct gap lies at Γ. Here k is in the reciprocal axes of the conventional cell."]}, "run_times": {"relaxation_and_ground_state": ["The learned potential PET-MAD, first guess at the structure, which DFT may not use (68 atoms): 48 s on 4 vCPUs (AMD EPYC).", "r²SCAN+rVV10 single point, 2 runs (68 atoms, 18 k-points, spin-polarised): 17 to 23 s each on 16 vCPUs (AMD EPYC).", "r²SCAN+rVV10 relaxation, 4 runs (68 atoms): from 14 s (12 k-points, 4 steps) to 41 s (18 k-points, 10 steps) on 16 vCPUs (AMD EPYC), summing to 2.0 min.", "r²SCAN+rVV10 single point with band energies, 2 runs (68 atoms, 18 k-points): 19 s (bands at 11 k-points) and 35 s (bands at 43 k-points) on 16 vCPUs (AMD EPYC).", "Together these used 60 vCPU-minutes."]}}